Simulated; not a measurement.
{"formula": "Y2CoAl4Si2", "space_group": "I4/mmm", "property": "electric field gradients and quadrupole couplings", "method": {"name": "r²SCAN", "program": "dft", "known_error": "In our tests on 74 crystals, 83 quadrupole couplings of various elements lay typically 10% from the measured ones, and within 25% four times in five, though small ones can be far off."}, "notes": ["The gradients are for atoms at rest. Vzz is the tensor's principal value of largest size. A coupling is the size of eQVzz/h, for the isotope's tabulated quadrupole moment Q (Stone, IAEA, INDC(NDS)-0833, 2021)."], "caution": "Some of these results are doubtful; see the notes after them.", "values": {"sites": {"Y": {"Vzz_1e21_V_per_m2": 1.8, "asymmetry": 0.0}, "Co": {"Vzz_1e21_V_per_m2": 2.17, "asymmetry": 0.0, "isotope": "59Co", "quadrupole_coupling_size_MHz": 22.1, "highest_NQR_line_MHz": 4.73}, "Al": {"Vzz_1e21_V_per_m2": 3.73, "asymmetry": 0.84, "Vzz_axis": "at right angles to c", "isotope": "27Al", "quadrupole_coupling_size_MHz": 13.2, "highest_NQR_line_MHz": 3.59}, "Si": {"Vzz_1e21_V_per_m2": 0.17, "asymmetry": 0.0}}}, "structure": {"cell": {"a": 4.083, "c": 19.311}, "sites": [["Y", "4e", 0, 0, 0.1853], ["Co", "2a", 0, 0, 0], ["Al", "8g", 0, 0.5, 0.0662], ["Si", "4e", 0, 0, 0.3396]], "relaxed_in": "r²SCAN", "starting_structure": "a calculated one, made by putting other elements into a structure from the Materials Project or the Crystallography Open Database and relaxing it with the learned potential PET-OMat"}, "ground_state": {"method": "r²SCAN", "program": "dft", "energy_above_hull_meV_per_atom": 0, "magnetic_order": "none"}, "notes_on_the_results": {"notes": ["By Löwdin's projections, Al's p orbital along the axis of Vzz holds 0.58 electrons, and the two across it 0.79 each on average. These counts move charge from anions to cations, so they compare only between sites with like neighbours, and to about 0.03 electron. In our tests such counts followed large changes of a gradient, but not always those of about 10%.", "At Y, Co and Si, a coarser mesh of k-points may change the gradient by up to a quarter, or by 0.04 × 10²¹ V/m² where it is small.", "Where the asymmetry is near 1, Vzz's sign and axis say little."]}, "run_times": {"this_property": ["r²SCAN single point with electric field gradients (9 atoms, 2,352 k-points): 14 s on 16 vCPUs (AMD EPYC).", "r²SCAN single point with electric field gradients (9 atoms, 1,152 k-points): 22 s on 4 vCPUs (AMD EPYC).", "r²SCAN single point (9 atoms, 576 k-points): 14 s on 4 vCPUs (AMD EPYC).", "Together these used 6.1 vCPU-minutes."]}}